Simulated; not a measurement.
{"formula": "C9H11NO3S", "space_group": "P2_1/m", "property": "spin–orbit splittings at the band edges", "method": {"name": "r²SCAN with spin–orbit coupling", "program": "dft", "known_error": "In our tests on 11 semiconductors with no atom heavier than tellurium, r²SCAN's split-off energies were typically 5% under the measured ones (in Carrier and Wei, arXiv:cond-mat/0403409), while its gaps are usually too narrow, and its spin splittings have had only one test against measurement (Sakano et al., arXiv:1205.3005)."}, "notes": ["The bands, and so the gap, were made self-consistent with spin–orbit coupling, with no atom moved.", "The crystal has an inversion, which with time reversal keeps every level twofold, so no band's spins are split.", "Coordinates of k are in the reciprocal axes of the conventional cell.", "The remaining notes are on the crystal's structure and ground state.", "In a crystal of molecules, the gap in r²SCAN+rVV10 was typically 35 to 45% narrower than by G₀W₀ in our tests."], "structure": {"cell": {"a": 7.563, "b": 6.574, "c": 10.256, "beta": 106.93}, "sites": [["C", "2e", 0.03, 0.25, 0.0726], ["C", "2e", 0.1047, 0.25, 0.2111], ["C", "2e", 0.2991, 0.25, 0.2365], ["C", "2e", 0.3312, 0.25, 0.1123], ["C", "2e", 0.3321, 0.25, 0.6694], ["C", "2e", 0.6671, 0.25, 0.7377], ["C", "2e", 0.8388, 0.25, 0.9875], ["C", "4f", 0.2354, 0.0586, 0.6925], ["H", "2e", 0.0276, 0.25, 0.2844], ["H", "2e", 0.3565, 0.25, 0.5696], ["H", "2e", 0.4017, 0.25, 0.335], ["H", "2e", 0.4544, 0.25, 0.0793], ["H", "2e", 0.9413, 0.25, 0.8224], ["H", "4f", 0.0957, 0.0564, 0.622], ["H", "4f", 0.2264, 0.0529, 0.7968], ["H", "4f", 0.309, 0.5765, 0.6752], ["O", "2e", 0.1688, 0.25, 0.0113], ["O", "2e", 0.514, 0.25, 0.7723], ["O", "2e", 0.7104, 0.25, 0.0366], ["N", "2e", 0.8222, 0.25, 0.8484], ["S", "2e", 0.6929, 0.25, 0.5822]], "relaxed_in": "r²SCAN+rVV10", "starting_structure": "a measured one from the Crystallography Open Database"}, "values": {"r²SCAN_gap_without_the_coupling_eV": 2.92, "r²SCAN_gap_with_the_coupling_eV": 2.92, "valence_top_at": "Γ", "conduction_bottom_at": "near k = (0.5, 0.46, 0)", "valence_spin_splitting_meV": 0, "valence_spin_splitting_coefficient_α_eV_Å": 0, "conduction_spin_splitting_meV": 0, "conduction_spin_splitting_coefficient_α_eV_Å": 0}, "ground_state": {"method": "r²SCAN+rVV10", "program": "dft", "energy_above_hull_meV_per_atom": 226, "magnetic_order": "none"}, "notes_on_the_results": {"notes": ["Without the coupling, neither edge is a threefold level that lies clear of the other bands, so no split-off energy is given.", "The remaining notes are on the crystal's structure and ground state.", "Its volume ends 8% smaller and its cell's b ends 6% shorter than in the measured structure from which it began. The calculation leaves out thermal and zero-point expansion."]}, "run_times": {"this_property": ["r²SCAN single point, 2 runs (50 atoms): 6 s (24 k-points) and 9 s (72 k-points) on 16 vCPUs (AMD EPYC).", "r²SCAN single point with band energies, 2 runs (50 atoms, 24 k-points): 10 s (bands at 32 k-points) and 12 s (bands at 64 k-points) on 16 vCPUs (AMD EPYC).", "r²SCAN+SOC single point with band energies (50 atoms, 24 k-points, with a search for the band edges over many further k-points): 19 s on 16 vCPUs (AMD EPYC).", "Together these used 15 vCPU-minutes."]}}